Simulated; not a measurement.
{"material": "amorphous Al₀.₅Ti₀.₅O₁.₅N₀.₁₇ on 4H-SiC", "family": "amorphous insulators on GaN and silicon carbide", "design": {"channel": "4H-SiC", "host": "Ti", "guest": "Al", "share": 0.5, "nitrogen": 0.1}, "what": "one periodic stack of amorphous Al₀.₅Ti₀.₅O₁.₅N₀.₁₇ and 4H-SiC(0001), with two interfaces", "formula": "Al20Ti20C120H24N8O70Si120", "method": "Quenched from the melt with the learned potential PET-MAD, and partly relaxed in r²SCAN with the channel's inner planes held. The barriers use this stack's line-up, HSE06 edges for the channel, and dielectric-dependent PBE0 edges for the vibrating glass. The channel is two mirrored halves, whose backs are capped with hydrogen and face each other across a gap.", "check_against_measurements": {"summary": "Barriers for holes were compared with 18 photoemission values from three groups, mostly of simple oxides on GaN. A change of insulator within one group's values was 0.63 eV off, against 1.03 eV for predicting no change, but among the metal oxides alone it was hardly better than predicting no change. Barriers for electrons failed the same check (1.6 eV off, no better than no change), and oxynitrides, the interface's own dipole and the other properties are unchecked.", "properties": {"barrier for holes": {"bar": "missed, with an error in a change of 0.63 eV, where 0.5 was allowed and predicting no change gives 1.03", "least_change_taken_as_resolved": "0.65 eV"}}, "failed": {"barrier for electrons": "an error in a change of 1.63 eV, against a bar of 0.50 and 1.60 for predicting no change"}}, "known_limit": "Against 12 measured cases on GaN and SiC, ten of this method's conduction edges were within about 0.8 eV, as often high as low. MgO's was about 3 eV too low, and that of an oxide of Al and Ti 1.5 eV too high. So a change in the barrier for electrons between insulators was no better than predicting none.", "caveats": ["By our own rule, a cell is partly crystallised if its cations' strongest Bragg peak is over half a perfect crystal's. Glassy ones have 0.15 to 0.4 of it, and some lie between.", "The hybrid's gaps of these glasses can miss those of real films by about 2 eV either way. Silica's is 9.9 eV against a measured 8.9 (Afanas'ev and Stesmans, 2000), and MgO's barriers on GaN are 2.3 eV for holes and 0.1 for electrons, against a measured 1.2 and 2.8 (Supardan and colleagues, 2019)."], "why_null": "On GaN, this method put the conduction edge about 3 eV too low for MgO, and 1.5 eV too high for an oxide of Al and Ti, so it gives no barrier for electrons for insulators like those.", "against_photoemission": "This very pair wasn't compared. In the check's Al₂O₃ on 4H-SiC, the insulator's conduction edge over the channel's valence edge is 0.82 eV below one group's measured value, and the barrier for holes is 0.71 eV above one group's measured value. In the check's Al₂Hf₂O₇ on 4H-SiC, the insulator's conduction edge over the channel's valence edge is 0.24 eV below one group's measured value, and the barrier for holes is 1.01 eV above one group's measured value. Nitrogen moves the valence edge, and this design may miss by another amount.", "quench_ps": 14.1, "partly_crystallised": false, "strongest_bragg_peak_of_the_cations": 0.397, "barriers_ev": {"electrons": null, "holes": 1.682}, "r2scan_gap_at_one_k_point_ev": 1.515, "largest_force_left_ev_angstrom": 0.12, "structure_from_learned_potential": {"lattice_angstrom": [[9.228, 5.328, 0.0], [-9.228, 5.328, 0.0], [0.0, 0.0, 44.886]], "sites_fractional": [["Si", 0.0008, 0.5044, 0.6103], ["Si", 0.1671, 0.8364, 0.6109], ["Si", 0.0046, 0.0046, 0.6106], ["Si", 0.1709, 0.3392, 0.6096], ["Si", 0.3312, 0.6707, 0.6084], ["Si", 0.3371, 0.1658, 0.6132], ["Si", 0.4996, 0.5083, 0.6106], ["Si", 0.6744, 0.84, 0.6118], ["Si", 0.5058, 0.9998, 0.6088], ["Si", 0.6644, 0.3317, 0.6125], ["Si", 0.8319, 0.6683, 0.6107], ["Si", 0.8391, 0.1755, 0.6108], ["C", 0.1647, 0.671, 0.5958], ["C", 0.3361, 0.0014, 0.5972], ["C", 0.1727, 0.1708, 0.5978], ["C", 0.3334, 0.5042, 0.5955], ["C", 0.5043, 0.833, 0.5962], ["C", 0.4992, 0.3363, 0.5986], ["C", 0.6678, 0.6714, 0.5965], ["C", 0.838, 0.0067, 0.5972], ["C", 0.6702, 0.17, 0.5964], ["C", 0.8317, 0.4997, 0.5978], ["C", 0.0015, 0.836, 0.5966], ["C", 0.0041, 0.3394, 0.5962], ["Si", 0.1658, 0.6674, 0.554], ["Si", 0.3334, 0.0004, 0.5547], ["Si", 0.1682, 0.1674, 0.5549], ["Si", 0.3333, 0.5005, 0.5539], ["Si", 0.5013, 0.8329, 0.5542], ["Si", 0.4995, 0.3335, 0.5554], ["Si", 0.6667, 0.6677, 0.5546], ["Si", 0.8339, 0.001, 0.5548], ["Si", 0.6676, 0.1676, 0.5545], ["Si", 0.8326, 0.4995, 0.555], ["Si", 0.0002, 0.8336, 0.5546], ["Si", 0.0006, 0.3344, 0.5543], ["C", 0.1667, 0.5, 0.5405], ["C", 0.3333, 0.8333, 0.5405], ["C", 0.1667, 1.0, 0.5405], ["C", 0.3333, 0.3333, 0.5405], ["C", 0.5, 0.6667, 0.5405], ["C", 0.5, 0.1667, 0.5405], ["C", 0.6667, 0.5, 0.5405], ["C", 0.8333, 0.8333, 0.5405], ["C", 0.6667, 1.0, 0.5405], ["C", 0.8333, 0.3333, 0.5405], ["C", 0.0, 0.6667, 0.5405], ["C", 0.0, 0.1667, 0.5405], ["Si", 0.1667, 0.5, 0.4983], ["Si", 0.3333, 0.8333, 0.4983], ["Si", 0.1667, 1.0, 0.4983], ["Si", 0.3333, 0.3333, 0.4983], ["Si", 0.5, 0.6667, 0.4983], ["Si", 0.5, 0.1667, 0.4983], ["Si", 0.6667, 0.5, 0.4983], ["Si", 0.8333, 0.8333, 0.4983], ["Si", 0.6667, 1.0, 0.4983], ["Si", 0.8333, 0.3333, 0.4983], ["Si", 0.0, 0.6667, 0.4983], ["Si", 0.0, 0.1667, 0.4983], ["C", 0.1667, 0.6667, 0.4843], ["C", 0.3333, 0.0, 0.4843], ["C", 0.1667, 0.1667, 0.4843], ["C", 0.3333, 0.5, 0.4843], ["C", 0.5, 0.8333, 0.4843], ["C", 0.5, 0.3333, 0.4843], ["C", 0.6667, 0.6667, 0.4843], ["C", 0.8333, 0.0, 0.4843], ["C", 0.6667, 0.1667, 0.4843], ["C", 0.8333, 0.5, 0.4843], ["C", 0.0, 0.8333, 0.4843], ["C", 0.0, 0.3333, 0.4843], ["Si", 0.1667, 0.6667, 0.4422], ["Si", 0.3333, 0.0, 0.4422], ["Si", 0.1667, 0.1667, 0.4422], ["Si", 0.3333, 0.5, 0.4422], ["Si", 0.5, 0.8333, 0.4422], ["Si", 0.5, 0.3333, 0.4422], ["Si", 0.6667, 0.6667, 0.4422], ["Si", 0.8333, 0.0, 0.4422], ["Si", 0.6667, 0.1667, 0.4422], ["Si", 0.8333, 0.5, 0.4422], ["Si", 0.0, 0.8333, 0.4422], ["Si", 0.0, 0.3333, 0.4422], ["C", 1.0, 0.5, 0.4283], ["C", 0.1667, 0.8333, 0.4283], ["C", 0.0, 0.0, 0.4283], ["C", 0.1667, 0.3333, 0.4283], ["C", 0.3333, 0.6667, 0.4283], ["C", 0.3333, 0.1667, 0.4283], ["C", 0.5, 0.5, 0.4283], ["C", 0.6667, 0.8333, 0.4283], ["C", 0.5, 1.0, 0.4283], ["C", 0.6667, 0.3333, 0.4283], ["C", 0.8333, 0.6667, 0.4283], ["C", 0.8333, 0.1667, 0.4283], ["Si", 1.0, 0.5, 0.3862], ["Si", 0.1667, 0.8333, 0.3862], ["Si", 0.0, 0.0, 0.3862], ["Si", 0.1667, 0.3333, 0.3862], ["Si", 0.3333, 0.6667, 0.3862], ["Si", 0.3333, 0.1667, 0.3862], ["Si", 0.5, 0.5, 0.3862], ["Si", 0.6667, 0.8333, 0.3862], ["Si", 0.5, 1.0, 0.3862], ["Si", 0.6667, 0.3333, 0.3862], ["Si", 0.8333, 0.6667, 0.3862], ["Si", 0.8333, 0.1667, 0.3862], ["C", 0.1667, 0.6667, 0.3721], ["C", 0.3333, 0.0, 0.3721], ["C", 0.1667, 0.1667, 0.3721], ["C", 0.3333, 0.5, 0.3721], ["C", 0.5, 0.8333, 0.3721], ["C", 0.5, 0.3333, 0.3721], ["C", 0.6667, 0.6667, 0.3721], ["C", 0.8333, 0.0, 0.3721], ["C", 0.6667, 0.1667, 0.3721], ["C", 0.8333, 0.5, 0.3721], ["C", 0.0, 0.8333, 0.3721], ["C", 0.0, 0.3333, 0.3721], ["H", 0.1667, 0.6667, 0.3483], ["H", 0.3333, 0.0, 0.3483], ["H", 0.1667, 0.1667, 0.3483], ["H", 0.3333, 0.5, 0.3483], ["H", 0.5, 0.8333, 0.3483], ["H", 0.5, 0.3333, 0.3483], ["H", 0.6667, 0.6667, 0.3483], ["H", 0.8333, 0.0, 0.3483], ["H", 0.6667, 0.1667, 0.3483], ["H", 0.8333, 0.5, 0.3483], ["H", 0.0, 0.8333, 0.3483], ["H", 0.0, 0.3333, 0.3483], ["Si", 0.9973, 0.5027, 0.0006], ["Si", 0.1583, 0.8293, 0.9993], ["Si", 0.002, 0.0046, 0.9987], ["Si", 0.1653, 0.3377, 0.9995], ["Si", 0.3304, 0.667, 0.9997], ["Si", 0.3317, 0.1702, 0.9996], ["Si", 0.5015, 0.5111, 0.9971], ["Si", 0.6739, 0.8435, 0.9995], ["Si", 0.4975, 0.0024, 0.9998], ["Si", 0.6627, 0.3333, 0.0001], ["Si", 0.8287, 0.6637, 0.0024], ["Si", 0.8312, 0.1732, 0.9998], ["C", 0.1644, 0.668, 0.0141], ["C", 0.3285, 0.9996, 0.0127], ["C", 0.1668, 0.1702, 0.0135], ["C", 0.3338, 0.5021, 0.0136], ["C", 0.5011, 0.8365, 0.0129], ["C", 0.4988, 0.3393, 0.0124], ["C", 0.666, 0.6724, 0.0138], ["C", 0.8376, 0.0083, 0.0137], ["C", 0.6628, 0.1682, 0.0146], ["C", 0.8294, 0.4973, 0.0153], ["C", 0.9965, 0.8346, 0.014], ["C", 0.9989, 0.3371, 0.0139], ["Si", 0.1662, 0.6668, 0.056], ["Si", 0.3323, 0.9996, 0.0556], ["Si", 0.1667, 0.1673, 0.0557], ["Si", 0.3338, 0.5001, 0.0556], ["Si", 0.5005, 0.8339, 0.0555], ["Si", 0.4997, 0.3349, 0.0554], ["Si", 0.6659, 0.6676, 0.0559], ["Si", 0.8344, 0.0016, 0.0558], ["Si", 0.6661, 0.167, 0.0562], ["Si", 0.8325, 0.4989, 0.0567], ["Si", 0.9996, 0.8339, 0.056], ["Si", 0.9999, 0.334, 0.056], ["C", 0.1667, 0.5, 0.07], ["C", 0.3333, 0.8333, 0.07], ["C", 0.1667, 1.0, 0.07], ["C", 0.3333, 0.3333, 0.07], ["C", 0.5, 0.6667, 0.07], ["C", 0.5, 0.1667, 0.07], ["C", 0.6667, 0.5, 0.07], ["C", 0.8333, 0.8333, 0.07], ["C", 0.6667, 1.0, 0.07], ["C", 0.8333, 0.3333, 0.07], ["C", 0.0, 0.6667, 0.07], ["C", 0.0, 0.1667, 0.07], ["Si", 0.1667, 0.5, 0.1122], ["Si", 0.3333, 0.8333, 0.1122], ["Si", 0.1667, 1.0, 0.1122], ["Si", 0.3333, 0.3333, 0.1122], ["Si", 0.5, 0.6667, 0.1122], ["Si", 0.5, 0.1667, 0.1122], ["Si", 0.6667, 0.5, 0.1122], ["Si", 0.8333, 0.8333, 0.1122], ["Si", 0.6667, 1.0, 0.1122], ["Si", 0.8333, 0.3333, 0.1122], ["Si", 0.0, 0.6667, 0.1122], ["Si", 0.0, 0.1667, 0.1122], ["C", 0.1667, 0.6667, 0.1262], ["C", 0.3333, 0.0, 0.1262], ["C", 0.1667, 0.1667, 0.1262], ["C", 0.3333, 0.5, 0.1262], ["C", 0.5, 0.8333, 0.1262], ["C", 0.5, 0.3333, 0.1262], ["C", 0.6667, 0.6667, 0.1262], ["C", 0.8333, 0.0, 0.1262], ["C", 0.6667, 0.1667, 0.1262], ["C", 0.8333, 0.5, 0.1262], ["C", 0.0, 0.8333, 0.1262], ["C", 0.0, 0.3333, 0.1262], ["Si", 0.1667, 0.6667, 0.1683], ["Si", 0.3333, 0.0, 0.1683], ["Si", 0.1667, 0.1667, 0.1683], ["Si", 0.3333, 0.5, 0.1683], ["Si", 0.5, 0.8333, 0.1683], ["Si", 0.5, 0.3333, 0.1683], ["Si", 0.6667, 0.6667, 0.1683], ["Si", 0.8333, 0.0, 0.1683], ["Si", 0.6667, 0.1667, 0.1683], ["Si", 0.8333, 0.5, 0.1683], ["Si", 0.0, 0.8333, 0.1683], ["Si", 0.0, 0.3333, 0.1683], ["C", 1.0, 0.5, 0.1822], ["C", 0.1667, 0.8333, 0.1822], ["C", 0.0, 0.0, 0.1822], ["C", 0.1667, 0.3333, 0.1822], ["C", 0.3333, 0.6667, 0.1822], ["C", 0.3333, 0.1667, 0.1822], ["C", 0.5, 0.5, 0.1822], ["C", 0.6667, 0.8333, 0.1822], ["C", 0.5, 1.0, 0.1822], ["C", 0.6667, 0.3333, 0.1822], ["C", 0.8333, 0.6667, 0.1822], ["C", 0.8333, 0.1667, 0.1822], ["Si", 1.0, 0.5, 0.2244], ["Si", 0.1667, 0.8333, 0.2244], ["Si", 0.0, 0.0, 0.2244], ["Si", 0.1667, 0.3333, 0.2244], ["Si", 0.3333, 0.6667, 0.2244], ["Si", 0.3333, 0.1667, 0.2244], ["Si", 0.5, 0.5, 0.2244], ["Si", 0.6667, 0.8333, 0.2244], ["Si", 0.5, 1.0, 0.2244], ["Si", 0.6667, 0.3333, 0.2244], ["Si", 0.8333, 0.6667, 0.2244], ["Si", 0.8333, 0.1667, 0.2244], ["C", 0.1667, 0.6667, 0.2384], ["C", 0.3333, 0.0, 0.2384], ["C", 0.1667, 0.1667, 0.2384], ["C", 0.3333, 0.5, 0.2384], ["C", 0.5, 0.8333, 0.2384], ["C", 0.5, 0.3333, 0.2384], ["C", 0.6667, 0.6667, 0.2384], ["C", 0.8333, 0.0, 0.2384], ["C", 0.6667, 0.1667, 0.2384], ["C", 0.8333, 0.5, 0.2384], ["C", 0.0, 0.8333, 0.2384], ["C", 0.0, 0.3333, 0.2384], ["H", 0.1667, 0.6667, 0.2623], ["H", 0.3333, 0.0, 0.2623], ["H", 0.1667, 0.1667, 0.2623], ["H", 0.3333, 0.5, 0.2623], ["H", 0.5, 0.8333, 0.2623], ["H", 0.5, 0.3333, 0.2623], ["H", 0.6667, 0.6667, 0.2623], ["H", 0.8333, 0.0, 0.2623], ["H", 0.6667, 0.1667, 0.2623], ["H", 0.8333, 0.5, 0.2623], ["H", 0.0, 0.8333, 0.2623], ["H", 0.0, 0.3333, 0.2623], ["Al", 0.8428, 0.3432, 0.9419], ["Ti", 0.3727, 0.5631, 0.6739], ["O", 0.6984, 0.8733, 0.9632], ["Ti", 0.5864, 0.9456, 0.6794], ["O", 0.0166, 0.0032, 0.6468], ["O", 0.5146, 0.8228, 0.9204], ["O", 0.9923, 0.2303, 0.7003], ["O", 0.2002, 0.2473, 0.912], ["Ti", 0.6635, 0.5188, 0.7146], ["Ti", 0.6799, 0.6371, 0.8543], ["O", 0.6862, 0.6969, 0.6987], ["O", 0.5158, 0.3137, 0.7026], ["O", 0.4557, 0.1374, 0.8302], ["N", 0.8378, 0.5575, 0.7203], ["O", 0.2264, 0.0203, 0.7832], ["O", 0.1512, 0.7293, 0.7051], ["Al", 0.1801, 0.0975, 0.9358], ["O", 0.8632, 0.2042, 0.6471], ["O", 0.4022, 0.6963, 0.741], ["O", 0.0372, 0.9923, 0.9023], ["Al", 0.3245, 0.4346, 0.8287], ["O", 0.7145, 0.809, 0.8396], ["O", 0.3146, 0.5166, 0.9126], ["Ti", 0.8725, 0.9169, 0.9314], ["Ti", 0.6579, 0.5365, 0.9331], ["O", 0.2628, 0.2546, 0.7491], ["O", 0.5895, 0.5893, 0.8982], ["O", 0.7955, 0.0259, 0.9155], ["O", 0.2345, 0.3409, 0.862], ["N", 0.8247, 0.5813, 0.8572], ["Ti", 0.6814, 0.929, 0.8122], ["O", 0.4726, 0.7551, 0.6897], ["Ti", 0.3986, 0.4232, 0.8915], ["O", 0.3346, 0.138, 0.651], ["Ti", 0.4641, 0.9759, 0.8426], ["Al", 0.3399, 0.2781, 0.7132], ["O", 0.5031, 0.334, 0.9141], ["N", 0.3855, 0.5615, 0.7955], ["O", 0.1702, 0.0581, 0.8539], ["O", 0.9783, 0.8531, 0.6901], ["O", 0.2176, 0.0907, 0.7055], ["Al", 0.9694, 0.3745, 0.773], ["O", 0.8827, 0.452, 0.7915], ["O", 0.9788, 0.5019, 0.9638], ["O", 0.3181, 0.2923, 0.8071], ["O", 0.1586, 0.3385, 0.9637], ["Ti", 0.2312, 0.3893, 0.773], ["O", 0.5057, 0.016, 0.9632], ["Al", 0.1624, 0.6705, 0.6674], ["O", 0.018, 0.749, 0.8072], ["Ti", 0.8976, 0.474, 0.8769], ["O", 0.6574, 0.3264, 0.9623], ["O", 0.1747, 0.3525, 0.6468], ["O", 0.4823, 0.5292, 0.6462], ["O", 0.1235, 0.8005, 0.9631], ["Ti", 0.7713, 0.1326, 0.8842], ["O", 0.7586, 0.2872, 0.8709], ["O", 0.9486, 0.1681, 0.8644], ["Al", 0.6312, 0.9796, 0.9395], ["Ti", 0.8653, 0.5787, 0.8147], ["Ti", 0.1748, 0.9152, 0.8855], ["O", 0.8166, 0.1863, 0.9637], ["O", 0.6904, 0.5862, 0.8093], ["Ti", 0.0248, 0.3426, 0.6694], ["O", 0.6446, 0.309, 0.6482], ["O", 0.3091, 0.6707, 0.6445], ["O", 0.8217, 0.6727, 0.6462], ["N", 0.0161, 0.0076, 0.9604], ["N", 0.6434, 0.8185, 0.7735], ["O", 0.8344, 0.7339, 0.9211], ["O", 0.8045, 0.1205, 0.8138], ["O", 0.2997, 0.0423, 0.9145], ["O", 0.3624, 0.4438, 0.7017], ["O", 0.975, 0.3511, 0.9144], ["Al", 0.2157, 0.6361, 0.7301], ["O", 0.3339, 0.1678, 0.9625], ["Al", 0.3977, 0.7388, 0.7813], ["O", 0.8418, 0.2279, 0.7523], ["O", 0.1284, 0.466, 0.7495], ["Al", 0.9578, 0.2751, 0.8316], ["Al", 0.1394, 0.8267, 0.7782], ["O", 0.6382, 0.1452, 0.9182], ["Ti", 0.4953, 0.1745, 0.9339], ["N", 0.0868, 0.3326, 0.8002], ["Al", 0.5136, 0.195, 0.674], ["Al", 0.1428, 0.9872, 0.6712], ["Ti", 0.8759, 0.1112, 0.7309], ["Al", 0.1423, 0.3731, 0.9269], ["O", 0.4816, 0.4972, 0.8516], ["N", 0.5248, 0.5471, 0.9585], ["O", 0.8171, 0.6338, 0.9666], ["Ti", 0.288, 0.1215, 0.8187], ["O", 0.0018, 0.4499, 0.8478], ["O", 0.2339, 0.7392, 0.7678], ["O", 0.8253, 0.4822, 0.9196], ["O", 0.0141, 0.5128, 0.6476], ["O", 0.2848, 0.8802, 0.8611], ["Ti", 0.5961, 0.7568, 0.7317], ["Al", 0.1031, 0.1561, 0.8763], ["Al", 0.143, 0.0521, 0.7463], ["O", 0.5856, 0.5719, 0.7478], ["O", 0.5206, 0.9911, 0.6444], ["Al", 0.814, 0.7993, 0.6696], ["O", 0.9821, 0.0573, 0.7507], ["N", 0.4789, 0.8816, 0.8104], ["Ti", 0.9746, 0.6695, 0.9385], ["O", 0.3217, 0.6578, 0.9642], ["O", 0.1663, 0.8331, 0.6488], ["O", 0.6266, 0.9979, 0.8622], ["O", 0.1807, 0.5311, 0.69], ["O", 0.5363, 0.0666, 0.6954], ["Al", 0.4404, 0.6584, 0.9374], ["O", 0.7133, 0.9532, 0.7121], ["Al", 0.5842, 0.6245, 0.7851], ["O", 0.0693, 0.7317, 0.9019], ["O", 0.0641, 0.8551, 0.7462], ["O", 0.7001, 0.8596, 0.6488], ["Al", 0.9915, 0.7362, 0.7161]]}, "structure_after_r2scan": {"lattice_angstrom": [[9.228, 5.328, 0.0], [-9.228, 5.328, 0.0], [0.0, 0.0, 44.886]], "sites_fractional": [["Si", 0.9997, 0.4991, 0.6103], ["Si", 0.1661, 0.8308, 0.6108], ["Si", 0.0032, 0.9991, 0.6109], ["Si", 0.1705, 0.3348, 0.6092], ["Si", 0.331, 0.6662, 0.6089], ["Si", 0.3348, 0.1601, 0.6133], ["Si", 0.4992, 0.5023, 0.6102], ["Si", 0.673, 0.8347, 0.6116], ["Si", 0.5043, 0.998, 0.6097], ["Si", 0.6636, 0.3274, 0.6126], ["Si", 0.8309, 0.6631, 0.6102], ["Si", 0.8379, 0.1706, 0.6104], ["C", 0.1647, 0.6663, 0.596], ["C", 0.3347, 0.997, 0.5971], ["C", 0.1708, 0.1663, 0.5979], ["C", 0.3334, 0.5009, 0.5955], ["C", 0.5033, 0.831, 0.5972], ["C", 0.4983, 0.3315, 0.5985], ["C", 0.6669, 0.6671, 0.5963], ["C", 0.837, 0.0019, 0.5974], ["C", 0.6692, 0.166, 0.5964], ["C", 0.8311, 0.4954, 0.5977], ["C", 0.0006, 0.8316, 0.5966], ["C", 0.0034, 0.335, 0.596], ["Si", 0.1658, 0.6667, 0.5541], ["Si", 0.3333, 0.9996, 0.5548], ["Si", 0.168, 0.1665, 0.555], ["Si", 0.3332, 0.5001, 0.5539], ["Si", 0.5011, 0.8328, 0.5546], ["Si", 0.4993, 0.3325, 0.5554], ["Si", 0.6665, 0.667, 0.5545], ["Si", 0.8338, 0.0001, 0.5549], ["Si", 0.6674, 0.1669, 0.5546], ["Si", 0.8325, 0.4986, 0.555], ["Si", 0.0002, 0.8329, 0.5546], ["Si", 0.0004, 0.3338, 0.5542], ["C", 0.1667, 0.5, 0.5405], ["C", 0.3333, 0.8333, 0.5405], ["C", 0.1667, 1.0, 0.5405], ["C", 0.3333, 0.3333, 0.5405], ["C", 0.5, 0.6667, 0.5405], ["C", 0.5, 0.1667, 0.5405], ["C", 0.6667, 0.5, 0.5405], ["C", 0.8333, 0.8333, 0.5405], ["C", 0.6667, 1.0, 0.5405], ["C", 0.8333, 0.3333, 0.5405], ["C", 0.0, 0.6667, 0.5405], ["C", 0.0, 0.1667, 0.5405], ["Si", 0.1667, 0.5, 0.4983], ["Si", 0.3333, 0.8333, 0.4983], ["Si", 0.1667, 1.0, 0.4983], ["Si", 0.3333, 0.3333, 0.4983], ["Si", 0.5, 0.6667, 0.4983], ["Si", 0.5, 0.1667, 0.4983], ["Si", 0.6667, 0.5, 0.4983], ["Si", 0.8333, 0.8333, 0.4983], ["Si", 0.6667, 1.0, 0.4983], ["Si", 0.8333, 0.3333, 0.4983], ["Si", 0.0, 0.6667, 0.4983], ["Si", 0.0, 0.1667, 0.4983], ["C", 0.1667, 0.6667, 0.4843], ["C", 0.3333, 0.0, 0.4843], ["C", 0.1667, 0.1667, 0.4843], ["C", 0.3333, 0.5, 0.4843], ["C", 0.5, 0.8333, 0.4843], ["C", 0.5, 0.3333, 0.4843], ["C", 0.6667, 0.6667, 0.4843], ["C", 0.8333, 0.0, 0.4843], ["C", 0.6667, 0.1667, 0.4843], ["C", 0.8333, 0.5, 0.4843], ["C", 0.0, 0.8333, 0.4843], ["C", 0.0, 0.3333, 0.4843], ["Si", 0.1667, 0.6667, 0.4422], ["Si", 0.3333, 0.0, 0.4422], ["Si", 0.1667, 0.1667, 0.4422], ["Si", 0.3333, 0.5, 0.4422], ["Si", 0.5, 0.8333, 0.4422], ["Si", 0.5, 0.3333, 0.4422], ["Si", 0.6667, 0.6667, 0.4422], ["Si", 0.8333, 0.0, 0.4422], ["Si", 0.6667, 0.1667, 0.4422], ["Si", 0.8333, 0.5, 0.4422], ["Si", 0.0, 0.8333, 0.4422], ["Si", 0.0, 0.3333, 0.4422], ["C", 1.0, 0.5, 0.4283], ["C", 0.1667, 0.8333, 0.4283], ["C", 0.0, 0.0, 0.4283], ["C", 0.1667, 0.3333, 0.4283], ["C", 0.3333, 0.6667, 0.4283], ["C", 0.3333, 0.1667, 0.4283], ["C", 0.5, 0.5, 0.4283], ["C", 0.6667, 0.8333, 0.4283], ["C", 0.5, 1.0, 0.4283], ["C", 0.6667, 0.3333, 0.4283], ["C", 0.8333, 0.6667, 0.4283], ["C", 0.8333, 0.1667, 0.4283], ["Si", 1.0, 0.5, 0.3862], ["Si", 0.1667, 0.8333, 0.3862], ["Si", 0.0, 0.0, 0.3862], ["Si", 0.1667, 0.3333, 0.3862], ["Si", 0.3333, 0.6667, 0.3862], ["Si", 0.3333, 0.1667, 0.3862], ["Si", 0.5, 0.5, 0.3862], ["Si", 0.6667, 0.8333, 0.3862], ["Si", 0.5, 1.0, 0.3862], ["Si", 0.6667, 0.3333, 0.3862], ["Si", 0.8333, 0.6667, 0.3862], ["Si", 0.8333, 0.1667, 0.3862], ["C", 0.1667, 0.6667, 0.3721], ["C", 0.3333, 0.0, 0.3721], ["C", 0.1667, 0.1667, 0.3721], ["C", 0.3333, 0.5, 0.3721], ["C", 0.5, 0.8333, 0.3721], ["C", 0.5, 0.3333, 0.3721], ["C", 0.6667, 0.6667, 0.3721], ["C", 0.8333, 0.0, 0.3721], ["C", 0.6667, 0.1667, 0.3721], ["C", 0.8333, 0.5, 0.3721], ["C", 0.0, 0.8333, 0.3721], ["C", 0.0, 0.3333, 0.3721], ["H", 0.1667, 0.6667, 0.3483], ["H", 0.3333, 0.0, 0.3483], ["H", 0.1667, 0.1667, 0.3483], ["H", 0.3333, 0.5, 0.3483], ["H", 0.5, 0.8333, 0.3483], ["H", 0.5, 0.3333, 0.3483], ["H", 0.6667, 0.6667, 0.3483], ["H", 0.8333, 0.0, 0.3483], ["H", 0.6667, 0.1667, 0.3483], ["H", 0.8333, 0.5, 0.3483], ["H", 0.0, 0.8333, 0.3483], ["H", 0.0, 0.3333, 0.3483], ["Si", 0.9986, 0.5013, 0.0013], ["Si", 0.1585, 0.8271, 0.9996], ["Si", 0.0008, 0.0014, 0.9987], ["Si", 0.1652, 0.3353, 0.9994], ["Si", 0.3311, 0.6647, 0.9997], ["Si", 0.3309, 0.1666, 0.9996], ["Si", 0.5013, 0.5073, 0.9974], ["Si", 0.6729, 0.8411, 0.9998], ["Si", 0.4975, 0.9989, 0.0003], ["Si", 0.6614, 0.3302, 0.9999], ["Si", 0.8287, 0.6609, 0.0025], ["Si", 0.8318, 0.1724, 0.9998], ["C", 0.1657, 0.6667, 0.0141], ["C", 0.3287, 0.9974, 0.0128], ["C", 0.1663, 0.1679, 0.0133], ["C", 0.3334, 0.4998, 0.0135], ["C", 0.5006, 0.8336, 0.0132], ["C", 0.4979, 0.3361, 0.0124], ["C", 0.6662, 0.6703, 0.0137], ["C", 0.8369, 0.0066, 0.0135], ["C", 0.6628, 0.166, 0.0144], ["C", 0.8294, 0.4949, 0.0152], ["C", 0.9961, 0.8322, 0.014], ["C", 0.9996, 0.3354, 0.014], ["Si", 0.1666, 0.6666, 0.0561], ["Si", 0.3321, 0.999, 0.0556], ["Si", 0.1665, 0.1668, 0.0556], ["Si", 0.3338, 0.4996, 0.0556], ["Si", 0.5004, 0.8333, 0.0557], ["Si", 0.4994, 0.3343, 0.0554], ["Si", 0.6659, 0.6673, 0.0559], ["Si", 0.8344, 0.0015, 0.0557], ["Si", 0.6661, 0.1667, 0.0562], ["Si", 0.8323, 0.4982, 0.0566], ["Si", 0.9994, 0.8334, 0.056], ["Si", 0.9999, 0.3336, 0.056], ["C", 0.1667, 0.5, 0.07], ["C", 0.3333, 0.8333, 0.07], ["C", 0.1667, 1.0, 0.07], ["C", 0.3333, 0.3333, 0.07], ["C", 0.5, 0.6667, 0.07], ["C", 0.5, 0.1667, 0.07], ["C", 0.6667, 0.5, 0.07], ["C", 0.8333, 0.8333, 0.07], ["C", 0.6667, 1.0, 0.07], ["C", 0.8333, 0.3333, 0.07], ["C", 0.0, 0.6667, 0.07], ["C", 0.0, 0.1667, 0.07], ["Si", 0.1667, 0.5, 0.1122], ["Si", 0.3333, 0.8333, 0.1122], ["Si", 0.1667, 1.0, 0.1122], ["Si", 0.3333, 0.3333, 0.1122], ["Si", 0.5, 0.6667, 0.1122], ["Si", 0.5, 0.1667, 0.1122], ["Si", 0.6667, 0.5, 0.1122], ["Si", 0.8333, 0.8333, 0.1122], ["Si", 0.6667, 1.0, 0.1122], ["Si", 0.8333, 0.3333, 0.1122], ["Si", 0.0, 0.6667, 0.1122], ["Si", 0.0, 0.1667, 0.1122], ["C", 0.1667, 0.6667, 0.1262], ["C", 0.3333, 0.0, 0.1262], ["C", 0.1667, 0.1667, 0.1262], ["C", 0.3333, 0.5, 0.1262], ["C", 0.5, 0.8333, 0.1262], ["C", 0.5, 0.3333, 0.1262], ["C", 0.6667, 0.6667, 0.1262], ["C", 0.8333, 0.0, 0.1262], ["C", 0.6667, 0.1667, 0.1262], ["C", 0.8333, 0.5, 0.1262], ["C", 0.0, 0.8333, 0.1262], ["C", 0.0, 0.3333, 0.1262], ["Si", 0.1667, 0.6667, 0.1683], ["Si", 0.3333, 0.0, 0.1683], ["Si", 0.1667, 0.1667, 0.1683], ["Si", 0.3333, 0.5, 0.1683], ["Si", 0.5, 0.8333, 0.1683], ["Si", 0.5, 0.3333, 0.1683], ["Si", 0.6667, 0.6667, 0.1683], ["Si", 0.8333, 0.0, 0.1683], ["Si", 0.6667, 0.1667, 0.1683], ["Si", 0.8333, 0.5, 0.1683], ["Si", 0.0, 0.8333, 0.1683], ["Si", 0.0, 0.3333, 0.1683], ["C", 1.0, 0.5, 0.1822], ["C", 0.1667, 0.8333, 0.1822], ["C", 0.0, 0.0, 0.1822], ["C", 0.1667, 0.3333, 0.1822], ["C", 0.3333, 0.6667, 0.1822], ["C", 0.3333, 0.1667, 0.1822], ["C", 0.5, 0.5, 0.1822], ["C", 0.6667, 0.8333, 0.1822], ["C", 0.5, 1.0, 0.1822], ["C", 0.6667, 0.3333, 0.1822], ["C", 0.8333, 0.6667, 0.1822], ["C", 0.8333, 0.1667, 0.1822], ["Si", 1.0, 0.5, 0.2244], ["Si", 0.1667, 0.8333, 0.2244], ["Si", 0.0, 0.0, 0.2244], ["Si", 0.1667, 0.3333, 0.2244], ["Si", 0.3333, 0.6667, 0.2244], ["Si", 0.3333, 0.1667, 0.2244], ["Si", 0.5, 0.5, 0.2244], ["Si", 0.6667, 0.8333, 0.2244], ["Si", 0.5, 1.0, 0.2244], ["Si", 0.6667, 0.3333, 0.2244], ["Si", 0.8333, 0.6667, 0.2244], ["Si", 0.8333, 0.1667, 0.2244], ["C", 0.1667, 0.6667, 0.2384], ["C", 0.3333, 0.0, 0.2384], ["C", 0.1667, 0.1667, 0.2384], ["C", 0.3333, 0.5, 0.2384], ["C", 0.5, 0.8333, 0.2384], ["C", 0.5, 0.3333, 0.2384], ["C", 0.6667, 0.6667, 0.2384], ["C", 0.8333, 0.0, 0.2384], ["C", 0.6667, 0.1667, 0.2384], ["C", 0.8333, 0.5, 0.2384], ["C", 0.0, 0.8333, 0.2384], ["C", 0.0, 0.3333, 0.2384], ["H", 0.1667, 0.6667, 0.2623], ["H", 0.3333, 0.0, 0.2623], ["H", 0.1667, 0.1667, 0.2623], ["H", 0.3333, 0.5, 0.2623], ["H", 0.5, 0.8333, 0.2623], ["H", 0.5, 0.3333, 0.2623], ["H", 0.6667, 0.6667, 0.2623], ["H", 0.8333, 0.0, 0.2623], ["H", 0.6667, 0.1667, 0.2623], ["H", 0.8333, 0.5, 0.2623], ["H", 0.0, 0.8333, 0.2623], ["H", 0.0, 0.3333, 0.2623], ["Al", 0.8625, 0.3472, 0.9421], ["Ti", 0.3626, 0.533, 0.6732], ["O", 0.6961, 0.8691, 0.9632], ["Ti", 0.5795, 0.9173, 0.6798], ["O", 0.0136, 0.993, 0.6471], ["O", 0.5151, 0.8059, 0.9191], ["O", 0.9956, 0.2066, 0.6985], ["O", 0.199, 0.2343, 0.9119], ["Ti", 0.6583, 0.4845, 0.7119], ["Ti", 0.6803, 0.608, 0.8521], ["O", 0.677, 0.6645, 0.6978], ["O", 0.5107, 0.2784, 0.7011], ["O", 0.4525, 0.1037, 0.8263], ["N", 0.834, 0.5269, 0.7168], ["O", 0.2132, 0.9827, 0.7833], ["O", 0.1498, 0.7097, 0.705], ["Al", 0.1784, 0.0844, 0.9357], ["O", 0.8623, 0.1953, 0.6468], ["O", 0.3994, 0.6671, 0.7418], ["O", 0.0343, 0.981, 0.9022], ["Al", 0.3331, 0.4042, 0.8287], ["O", 0.706, 0.7784, 0.8374], ["O", 0.3193, 0.5042, 0.9121], ["Ti", 0.8695, 0.9077, 0.9314], ["Ti", 0.6578, 0.5262, 0.9334], ["O", 0.2629, 0.2221, 0.7487], ["O", 0.59, 0.5731, 0.8973], ["O", 0.7943, 0.0197, 0.9157], ["O", 0.233, 0.3275, 0.8617], ["N", 0.825, 0.561, 0.8591], ["Ti", 0.6753, 0.8921, 0.809], ["O", 0.4662, 0.7266, 0.6905], ["Ti", 0.4027, 0.4064, 0.8917], ["O", 0.3296, 0.1257, 0.6506], ["Ti", 0.4573, 0.9437, 0.8406], ["Al", 0.338, 0.2459, 0.7122], ["O", 0.4996, 0.3202, 0.9141], ["N", 0.385, 0.5254, 0.7953], ["O", 0.1684, 0.0435, 0.8541], ["O", 0.9694, 0.8315, 0.6901], ["O", 0.212, 0.058, 0.7056], ["Al", 0.965, 0.3427, 0.7692], ["O", 0.8818, 0.4309, 0.7849], ["O", 0.9854, 0.5034, 0.9642], ["O", 0.3058, 0.2554, 0.8068], ["O", 0.1584, 0.335, 0.9636], ["Ti", 0.2252, 0.3529, 0.7726], ["O", 0.5052, 0.0072, 0.9635], ["Al", 0.1615, 0.6567, 0.667], ["O", 0.019, 0.7089, 0.8088], ["Ti", 0.8918, 0.4523, 0.8772], ["O", 0.6504, 0.3199, 0.9621], ["O", 0.1775, 0.3492, 0.6466], ["O", 0.4829, 0.5179, 0.646], ["O", 0.1235, 0.7984, 0.9633], ["Ti", 0.7586, 0.1097, 0.8835], ["O", 0.7483, 0.2679, 0.8725], ["O", 0.9434, 0.1549, 0.8635], ["Al", 0.6211, 0.9628, 0.9387], ["Ti", 0.8738, 0.5334, 0.8155], ["Ti", 0.1754, 0.9049, 0.8854], ["O", 0.8224, 0.1907, 0.9636], ["O", 0.6937, 0.5509, 0.8095], ["Ti", 0.0212, 0.3273, 0.6693], ["O", 0.6436, 0.3006, 0.6482], ["O", 0.3103, 0.6625, 0.6453], ["O", 0.8175, 0.6612, 0.6456], ["N", 0.013, 0.0003, 0.9601], ["N", 0.6498, 0.7832, 0.772], ["O", 0.8323, 0.7253, 0.921], ["O", 0.7894, 0.0863, 0.8124], ["O", 0.2977, 0.0295, 0.9146], ["O", 0.3535, 0.4098, 0.7003], ["O", 0.9869, 0.3545, 0.9135], ["Al", 0.2132, 0.6086, 0.7291], ["O", 0.3307, 0.158, 0.9625], ["Al", 0.3811, 0.6952, 0.7814], ["O", 0.8359, 0.1953, 0.7491], ["O", 0.1301, 0.4346, 0.7479], ["Al", 0.942, 0.2427, 0.8286], ["Al", 0.1267, 0.7888, 0.7778], ["O", 0.6206, 0.1174, 0.9169], ["Ti", 0.4952, 0.1633, 0.935], ["N", 0.0729, 0.2972, 0.7977], ["Al", 0.5132, 0.1605, 0.671], ["Al", 0.1348, 0.966, 0.6705], ["Ti", 0.8756, 0.0822, 0.7281], ["Al", 0.1487, 0.3646, 0.9264], ["O", 0.4864, 0.4543, 0.8515], ["N", 0.5247, 0.5384, 0.9583], ["O", 0.8169, 0.6281, 0.9666], ["Ti", 0.2804, 0.0863, 0.8183], ["O", 0.9621, 0.4214, 0.8404], ["O", 0.2215, 0.7013, 0.7673], ["O", 0.827, 0.472, 0.92], ["O", 0.0137, 0.5031, 0.6475], ["O", 0.2804, 0.8638, 0.8598], ["Ti", 0.5919, 0.7228, 0.7309], ["Al", 0.1002, 0.1443, 0.8759], ["Al", 0.1377, 0.0192, 0.7456], ["O", 0.5812, 0.5353, 0.7465], ["O", 0.5138, 0.9998, 0.6461], ["Al", 0.8042, 0.7796, 0.67], ["O", 0.9802, 0.0312, 0.7493], ["N", 0.4714, 0.8403, 0.8095], ["Ti", 0.976, 0.6658, 0.9392], ["O", 0.3266, 0.6558, 0.9642], ["O", 0.1627, 0.8211, 0.6488], ["O", 0.6157, 0.9736, 0.8621], ["O", 0.176, 0.5113, 0.6901], ["O", 0.5389, 0.0401, 0.6973], ["Al", 0.4391, 0.6451, 0.9374], ["O", 0.7118, 0.9201, 0.7104], ["Al", 0.5874, 0.5879, 0.7841], ["O", 0.0711, 0.7263, 0.9027], ["O", 0.0488, 0.8191, 0.7464], ["O", 0.6933, 0.8471, 0.6491], ["Al", 0.9846, 0.71, 0.7147]]}, "definitions": "The barrier for holes is the channel's valence edge less the insulator's, and that for electrons is the insulator's conduction edge less the channel's. By our own rule, the glass's valence edge passes over one filled level for every 20 anions, which in oxides usually puts it 0.2 to 0.7 eV under the highest, and with nitrogen can put it further. Its conduction edge passes over up to as many empty levels that are spread over fewer than ten atoms.", "run_times": ["r²SCAN and HSE06 on the channel's crystal (8 atoms): 8 s on 16 vCPUs (Intel Xeon).", "melt, quench and vibrations of the glass with PET-MAD, 6 runs (112 atoms): 2,227 to 2,305 s each on 4 vCPUs (AMD EPYC).", "r²SCAN relaxation of the glass in the DFT code, 6 runs (112 atoms): 220 to 938 s each on 16 vCPUs (AMD EPYC).", "levels of the glass in the DFT code, once with HSE06 and twice with dielectric-dependent PBE0, 6 runs (112 atoms): 280 to 652 s each on 16 vCPUs (AMD EPYC).", "melt and quench of the insulator on the channel with PET-MAD, 10 runs (286 atoms): 1,149 to 1,567 s each on 16 vCPUs (AMD EPYC).", "r²SCAN relaxation of the stack in the DFT code, 10 runs (382 atoms): 192 to 614 s each on 16 vCPUs (Intel Xeon)."]}